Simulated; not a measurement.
{"formula": "GdCoGe", "space_group": "Pnma", "property": "Mössbauer parameters", "of": {"nucleus": "155Gd"}, "method": {"name": "r²SCAN", "program": "dft", "known_error": "In our tests its isomer shifts missed 17 measured ones by 0.02 mm/s on average, of a range of 0.7."}, "notes": ["The parameters are for atoms at rest. Velocities are for the γ ray of 86.5 keV. The coupling is eQVzz, for the ground level's tabulated quadrupole moment Q of +1270 mb (Stone, IAEA, INDC(NDS)-0833, 2021).", "The isomer shift is against a source in SmPd₃, from the density at the nucleus by a straight line that is fitted to the measured shifts of 17 sites. Thirteen of those sites are in closely related silicides, and none is in an oxide. In our tests on three metals, Vzz was 0.4 to 1.6 times the measured one.", "Spin–orbit coupling is left out, which can move the gradients at and beside Gd. In our tests it moved some heavy elements' by next to nothing, and Bi's in Bi₂Se₃ by over half.", "The gradients are those of the magnetic state, whose order, uneven filling of the orbitals or slight distortion can give a site a gradient or an asymmetry that the structure's symmetry forbids.", "The remaining notes are on the crystal's structure and ground state.", "r²SCAN puts the magnetic metals Cr, Fe and Co too low in energy beside many of their compounds, so one that has been made can seem unstable, most of all where that element is among its competing phases.", "r²SCAN can give a metal moments that are too large, or that the real one lacks, and can choose the wrong order."], "caution": "The crystal's structure or ground state is in some doubt; see the notes after the results.", "structure": {"cell": {"a": 7.084, "b": 4.301, "c": 7.192}, "sites": [["Gd", "4c", 0.018, 0.25, 0.1995], ["Co", "4c", 0.3455, 0.25, 0.9373], ["Ge", "4c", 0.2019, 0.25, 0.6016]], "relaxed_in": "r²SCAN", "starting_structure": "a calculated one from the Open Quantum Materials Database"}, "values": {"sites": {"Gd": {"isomer_shift_mm_per_s": 0.38, "quadrupole_coupling_mm_per_s": -3.66, "Vzz_1e21_V_per_m2": -8.32, "asymmetry": 0.8, "Vzz_axis": "towards a neighbouring Co"}}}, "ground_state": {"method": "r²SCAN", "program": "dft", "energy_above_hull_meV_per_atom": 37, "magnetic_order": "antiferromagnetic"}, "notes_on_the_results": {"notes": ["No hyperfine field is given, since in our tests at Eu and Gd its contact part was 3 to 8 times the whole measured field.", "The remaining notes are on the crystal's structure and ground state.", "Another structure of this formula, one built by analogy with a form of CeCoGe, in space group P4/nmm, lies 20 meV per atom below the crystal.", "In its magnetic order, a distortion strains the crystal by up to 0.4% and shifts atoms by up to 0.01 Å, which is averaged out in the structure that is given."]}, "run_times": {"this_property": ["r²SCAN single point with electric field gradients, 2 runs (24 atoms, spin-polarised): 2.0 min (216 k-points) and 6.1 min (504 k-points) on 16 vCPUs (AMD EPYC)."]}}